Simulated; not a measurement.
{"formula": "FrAu2As", "space_group": "Cmcm", "property": "electric field gradients and quadrupole couplings", "method": {"name": "r²SCAN+rVV10", "program": "dft", "known_error": "These runs use's own PAW data, which differ from the ground state's."}, "notes": ["The gradients are for atoms at rest. Vzz is the tensor's principal value of largest size. A coupling is the size of eQVzz/h, for the isotope's tabulated quadrupole moment Q (Stone, IAEA, INDC(NDS)-0833, 2021). A site's number counts its element's sites in the structure's order.", "Spin–orbit coupling is left out, which can move the gradients at and beside Au. In our tests it moved some heavy elements' by next to nothing, and Bi's in Bi₂Se₃ by over half.", "We haven't compared a gradient at Fr with measurement, so the known error doesn't cover it.", "The remaining notes are on the crystal's structure and ground state.", "Nearly all the compounds of Fr from which the hull is built are copies of like elements' compounds, so a missing competing phase is likelier than usual."], "caution": "Some of these results are doubtful; see the notes after them.", "structure": {"cell": {"a": 4.738, "b": 14.802, "c": 7.498}, "sites": [["Fr", "4c", 0, 0.3618, 0.25], ["Au", "4a", 0, 0, 0], ["Au", "4c", 0, 0.6479, 0.25], ["As", "4c", 0, 0.1071, 0.25]], "relaxed_in": "r²SCAN+rVV10", "starting_structure": "a guess, made by putting other elements into another crystal's structure, with its cell estimated from like compounds, by learned potentials and a fit to DFT's volumes"}, "values": {"sites": {"Fr": {"Vzz_1e21_V_per_m2": 11.5, "asymmetry": 0.8}, "Au1": {"Vzz_1e21_V_per_m2": -64.3, "asymmetry": 0.06, "Vzz_axis": "towards a neighbouring As", "isotope": "197Au", "quadrupole_coupling_size_MHz": 850, "highest_NQR_line_MHz": 425}, "Au2": {"Vzz_1e21_V_per_m2": -50.3, "asymmetry": 0.05, "Vzz_axis": "along a", "isotope": "197Au", "quadrupole_coupling_size_MHz": 665, "highest_NQR_line_MHz": 333}, "As": {"Vzz_1e21_V_per_m2": 3.78, "asymmetry": 0.04, "isotope": "75As", "quadrupole_coupling_size_MHz": 28.5, "highest_NQR_line_MHz": 14.2}}}, "ground_state": {"method": "r²SCAN+rVV10", "program": "dft", "energy_above_hull_meV_per_atom": 19, "magnetic_order": "none"}, "notes_on_the_results": {"notes": ["By Löwdin's projections in the DFT code, Au1's d orbitals hold 9.75 electrons, and dxy + dx²−y² − (dxz + dyz)/2 − dz² is +0.20, with z along the axis of Vzz; Au2's d orbitals hold 9.75 electrons, and dxy + dx²−y² − (dxz + dyz)/2 − dz² is +0.20, with z along the axis of Vzz. These counts move charge from anions to cations, so they compare only between sites with like neighbours, and to about 0.03 electron. A positive imbalance makes Vzz more positive, but uneven p orbitals, which aren't counted, often outweigh it.", "The gradient at Au1 and Au2 is less sure than the known error says. Those of linear gold(I) were 11 to 38% too small, and those of square-planar gold(III) up to 1.9 mm/s off, most of all where the measured one is near zero.", "Where the asymmetry is near 1, Vzz's sign and axis say little.", "The remaining notes are on the crystal's structure and ground state.", "At its size, the gap in r²SCAN+rVV10 is typically 20 to 40% too narrow, by our tests, and can be under half the real one."]}, "run_times": {"this_property": ["r²SCAN+rVV10 single point with electric field gradients (8 atoms, 144 k-points): 13 s on 4 vCPUs (Intel Xeon).", "r²SCAN+rVV10 single point (8 atoms, 144 k-points): 81 s on 4 vCPUs (Intel Xeon).", "Together these used 6.3 vCPU-minutes."]}}